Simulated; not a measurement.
{"formula": "Sc5Pd2Pt", "space_group": "I4/mcm", "property": "plasma frequency and Fermi velocity", "method": {"name": "r²SCAN", "program": "The DFT code and BoltzTraP2 26.3.1", "known_error": "In our tests on 28 metals, its plasma frequencies missed the measured ones by 13% in the median and were mostly too high, most of all in the magnets Fe and FeSn, at 1.7 and 2.6 times the measured."}, "notes": ["BoltzTraP2 interpolated the bands from 180 irreducible k-points. The sums over the Fermi surface are at 300 K, without spin–orbit coupling. The plasma frequency is Drude's, unscreened. All electrons are taken to have one mean free path λ, which isn't calculated. Correlations that make electrons heavier are left out.", "These are the figures of the magnetic order that is given, and can change much with that order."], "caution": "The crystal's structure or ground state is in some doubt; see the notes after the results.", "structure": {"cell": {"a": 6.79, "c": 13.881}, "sites": [["Sc", "4c", 0, 0, 0], ["Sc", "16l", 0.1703, 0.6703, 0.1517], ["Pd", "8h", 0.3634, 0.8634, 0], ["Pt", "4a", 0, 0, 0.25]], "relaxed_in": "r²SCAN", "starting_structure": "a calculated one from the Alexandria database"}, "values": {"plasma_frequency_eV": 2.08, "rms_fermi_velocity_1e5_m_per_s": 1.74, "resistivity_times_mean_free_path_1e-16_ohm_m2": 22.3, "lowest_plasma_frequency_eV": 1.65, "highest_plasma_frequency_eV": 2.26, "resistivity_times_mean_free_path_along_best_axis_1e-16_ohm_m2": 19.4, "resistivity_times_mean_free_path_along_worst_axis_1e-16_ohm_m2": 32.1, "spin_polarisation_of_current_percent": 5}, "ground_state": {"method": "r²SCAN", "program": "dft", "energy_above_hull_meV_per_atom": 65, "magnetic_order": "ferromagnetic", "kind_of_order_is_decided_in_this_method": false}, "notes_on_the_results": {"notes": ["The plasma frequency is 2.26 eV in the ab plane and 1.65 along c, with a root mean square of 2.08.", "The resistivity times λ is 19.4 × 10⁻¹⁶ Ω m² in the ab plane and 32.1 along c, with a harmonic mean of 22.3.", "The mean plasma frequency is 1.50 eV for the majority spin and 1.44 eV for the minority spin, which add in squares. In these sums the two spins have 0.49 and 0.59 states per eV and atom, with root-mean-square velocities of 1.88 and 1.63 × 10⁵ m/s. With one relaxation time, the current's spin polarisation is 5%, in favour of the majority spin.", "The remaining notes are on the crystal's structure and ground state.", "DFT often gives a metal weak moments that the real one lacks, so this one's may not be real."]}, "run_times": {"this_property": ["r²SCAN single point with band energies, 5 runs (16 atoms, 288 k-points, spin-polarised): from 43 s (bands at 30 k-points) to 2.7 min (bands at 320 k-points) on 16 vCPUs (Intel Xeon), summing to 7.8 min.", "BoltzTraP2, band interpolation and Boltzmann transport, 3 runs (16 atoms, 21 bands): from 4 s (30 irreducible k-points) to 5 s (180 irreducible k-points) on 4 vCPUs (AMD EPYC), summing to 13 s.", "Together these used 2.1 vCPU-hours."]}}